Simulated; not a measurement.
{"formula": "CdC2O4·3H2O", "space_group": "P-1", "property": "effective masses", "method": {"name": "r²SCAN+rVV10 without spin–orbit coupling or phonons, as the bare bands' conductivity masses, averaged over each edge's carriers at 300 K", "program": "The DFT code and BoltzTraP2 26.3.1"}, "notes": ["A carrier's mass is the harmonic mean over directions.", "The distance to the next band is the least at one k-point, among the states within 0.1 eV of the edge.", "Coordinates of k are in the reciprocal axes of the conventional cell.", "The remaining notes are on the crystal's structure and ground state.", "The gap in r²SCAN+rVV10 is typically 20 to 30% too narrow, by our tests."], "caution": "Some of these results are doubtful; see the notes after them.", "values": {"electron_mass_mₑ": 8.4, "electron_masses_by_direction_mₑ": {"at 21° from the normal to the bc plane": 4.3, "at 12° from [101]": 10, "at 7° from the normal to the ac plane": 35}, "electron_mass_within_layers_mₑ": 6.1, "electron_density_of_states_mass_mₑ": 11, "effective_density_of_conduction_states_at_300_K_per_cm3": 9.2e+20, "conduction_bottom_at": "near k = (0.11, 0.43, 0.25)", "distance_to_the_next_conduction_band_eV": 0.07, "hole_mass_mₑ": 6.0, "hole_masses_by_direction_mₑ": {"at 4° from [101]": 3.1, "at 24° from [11−1]": 8.9, "at 17° from the normal to the ac plane": 15}, "hole_mass_within_layers_mₑ": 4.7, "hole_density_of_states_mass_mₑ": 12, "effective_density_of_valence_states_at_300_K_per_cm3": 1e+21, "valence_top_at": "near k = (−0.15, 0.21, 0.4)", "distance_to_the_next_valence_band_eV": 0.0}, "structure": {"cell": {"a": 5.98, "b": 6.501, "c": 8.352, "alpha": 74.54, "beta": 73.57, "gamma": 80.73}, "sites": [["Cd", "2i", 0.0497, 0.2978, 0.2049], ["H", "2i", 0.0379, 0.8887, 0.1444], ["H", "2i", 0.2404, 0.0094, 0.5678], ["H", "2i", 0.2815, 0.9023, 0.1683], ["H", "2i", 0.388, 0.7619, 0.4148], ["H", "2i", 0.3968, 0.8386, 0.6808], ["H", "2i", 0.3986, 0.3041, 0.7219], ["C", "2i", 0.0593, 0.3961, 0.5486], ["C", "2i", 0.4325, 0.584, 0.9414], ["O", "2i", 0.0875, 0.3937, 0.6928], ["O", "2i", 0.1183, 0.2424, 0.4771], ["O", "2i", 0.1581, 0.9867, 0.1135], ["O", "2i", 0.2214, 0.5566, 0.9622], ["O", "2i", 0.2867, 0.8552, 0.6087], ["O", "2i", 0.4318, 0.7231, 0.3035], ["O", "2i", 0.459, 0.2673, 0.164]], "relaxed_in": "r²SCAN+rVV10", "starting_structure": "a measured one from the Crystallography Open Database"}, "ground_state": {"method": "r²SCAN+rVV10", "program": "dft", "energy_above_hull_meV_per_atom": 37, "magnetic_order": "none"}, "notes_on_the_results": {"notes": ["HSE06 puts the valence top at Γ, so the holes' masses may differ from these.", "The remaining notes are on the crystal's structure and ground state.", "Its volume ends 5% smaller than in the measured structure from which it began. The calculation leaves out thermal and zero-point expansion.", "The crystal's relaxation began in space group P1 with 32 atoms in the primitive cell, and ended within 0.03 Å of the higher symmetry of space group P-1."], "on_the_method": {"known_error": "We have no test on bands as narrow as its electrons' and holes', whose masses depend strongly on the functional, and whose real carriers often hop as small polarons."}}, "run_times": {"this_property": ["r²SCAN+rVV10 single point with band energies, 6 runs (32 atoms, 40 k-points): from 7 s (bands at 2 k-points) to 29 s (bands at 320 k-points) on 16 vCPUs (AMD EPYC), summing to 2.0 min.", "BoltzTraP2, band interpolation and Boltzmann transport (32 atoms, 6 bands, 629 irreducible k-points): 11 s on 4 vCPUs (AMD EPYC).", "Together these used 32 vCPU-minutes."]}}